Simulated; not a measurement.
{"material": "amorphous SiO₂/largely crystalline HfO₂ with an oxide layer of 75% Nb and 25% Be", "family": "dipole layers between amorphous silica and largely crystalline hafnia", "design": {"dopant": "Nb", "codopant": "Be", "share": 25}, "added_cations_1e14_per_cm2": {"Be": 1.81, "Nb": 5.44}, "method": "Learned potentials made this structure. NEP89 quenched the two films, and PET-MAD relaxed them, and then, with every mass set to 25 u, melted the middle of the stack at 5000 K, held it at 3200 K for 4.5 ps, cooled it to 1400 K in 9 ps and then to 100 K, and relaxed it. r²SCAN at 500 eV (PAW, Γ point, dipole correction) then relaxed it for up to 12 steps, towards 0.12 eV/Å. Atoms tagged 0 stayed where the potentials put them, and those tagged 2 moved as one body. The undoped stacks' and crystalline oxides' values were calculated beforehand in the DFT code, with the same PAW files. A threshold shift is the vacuum step of a blank, which is the same stack with a layer of HfO₂, less this stack's.", "check_against_measurements": "This method missed its check: for six elements, differences between mean shifts were 0.32 V off, where 0.25 was allowed and predicting no change gives 0.44. That supports a large change's direction, and not its size. The other quantities are unchecked. No measured shift was compared for Be. No measured shift was compared for Nb.", "limits": "There is no silicon channel, gate metal or fixed charge, and the layer was put at the interface by hand. The potentials have no explicit long-range electrostatics. PET-MAD's energies favour large dipoles more than r²SCAN's do, so it probably exaggerates differences between layers. The slab's free faces can set its gap. The melt's height is fixed by an assumed volume for each oxide, which the added thickness mostly repeats.", "note": "This is one small glass. Its step scatters from glass to glass by 0.6 to 1.2 V, depending on the layer, so only the mean of many is a prediction. A state's shares are as the DFT code divides it among the atoms, and another division would give other shares.", "zero_of_the_shifts": "The blank only adds HfO₂ to HfO₂, which should shift nothing, yet its vacuum step lies 0.26 ± 0.05 V from that of the stack with no layer, for an unknown cause. So the zero of these shifts is unsure by about that much, and those from the blank were mostly more negative than the measured ones. This layer's mean shift is negative from the blank and positive from the stack with no layer, so the calculation doesn't show which way it moves a threshold.", "threshold_shift_of_all_cells_V": {"mean": -0.161, "standard_error": 0.064, "cells": 128, "mean_from_the_stack_with_no_layer": 0.104}, "r2SCAN": {"vacuum_step_hafnia_less_silica_eV": -0.307, "slab_gap_eV": 2.929, "highest_filled_state_shares": {"Si": 0.0, "O": 0.95, "Hf": 0.05, "Be": 0.0, "Nb": 0.0}, "lowest_empty_state_shares": {"Si": 0.02, "O": 0.34, "Hf": 0.0, "Be": 0.0, "Nb": 0.64}, "threshold_shift_V": -1.714, "largest_force_left_eV_per_angstrom": 0.111, "dopants": {"Be": {"effective_coordination_number": 3.93, "oxygen_bond_angstrom": 1.658, "share_of_its_oxygens_on_Si": 0.12, "share_of_its_oxygens_on_Hf": 0.88}, "Nb": {"effective_coordination_number": 4.71, "oxygen_bond_angstrom": 1.917, "share_of_its_oxygens_on_Si": 0.44, "share_of_its_oxygens_on_Hf": 0.44}}, "Si_O_Si_bridges": 40, "oxygens_on_one_Si": 16, "O_O_bonds": 0}, "structure_from_the_learned_potentials": {"cell_angstrom": [10.5, 10.5, 29.0], "elements": "Si O O Si O O Si O O O O O O O O O O O Si Si O Si O O O O Si Si O O Si O O Si Si O Si O Si Si O O O O Si Si O O O O O O O Si Si O O O Si Si Si O O Si O O O Si O O O Si O Hf Hf O Hf O O O Hf O O Hf O O O O O O Hf Hf Hf O O O O Hf O Hf Hf O O Hf Hf O O Hf O Hf Hf O Hf O Hf O Hf O O O O O Hf O O Hf O O O Hf O O O O O O O O O O O Hf O Hf Be O O O O Nb Nb O Be O O O O O O Nb O O O Nb O Nb Nb O O", "tags": "1101100101110010011011110110010001000101000001111001001000110110100010101112221221122122211212112222111212211222211211112211221211212112212211121111111111111111111111111", "positions_angstrom": [[4.59, 7.803, 13.284], [3.695, 6.835, 9.611], [6.627, 9.704, 5.313], [0.48, 0.209, 14.21], [7.834, 4.006, 12.735], [6.718, 4.893, 7.507], [4.509, 2.993, 8.22], [5.904, 2.865, 8.981], [7.6, 8.615, 7.605], [1.123, 9.347, 14.864], [5.322, 3.583, 12.264], [7.299, 10.217, 9.926], [5.556, 5.339, 5.17], [1.045, 4.351, 5.83], [4.119, 9.562, 9.666], [8.348, 3.036, 8.17], [1.243, 9.675, 5.444], [7.219, 4.471, 10.293], [0.853, 6.178, 10.83], [0.204, 8.68, 6.22], [4.571, 8.19, 11.728], [7.753, 0.525, 11.267], [5.7, 8.982, 17.964], [0.9, 7.297, 9.716], [4.457, 6.346, 7.289], [7.071, 1.978, 11.193], [4.647, 8.076, 10.136], [7.862, 9.688, 6.39], [9.864, 2.401, 6.133], [1.383, 4.707, 10.294], [4.021, 10.445, 8.33], [7.293, 3.114, 5.722], [2.915, 6.08, 5.196], [0.777, 3.249, 9.784], [3.371, 5.82, 8.352], [4.822, 3.277, 6.64], [7.117, 3.914, 8.75], [6.026, 4.542, 17.92], [1.555, 5.878, 6.086], [6.764, 3.496, 11.575], [3.652, 4.265, 8.769], [3.831, 10.454, 5.209], [1.917, 5.953, 7.667], [3.85, 1.557, 8.419], [6.113, 4.17, 6.168], [0.459, 0.6, 11.193], [6.208, 7.855, 9.68], [0.804, 9.614, 17.596], [6.054, 7.602, 13.925], [1.891, 1.73, 6.062], [5.171, 9.845, 7.348], [1.26, 1.871, 10.504], [8.015, 0.734, 6.878], [0.844, 2.901, 6.567], [8.597, 8.197, 16.689], [9.223, 9.119, 5.712], [2.683, 10.059, 7.494], [0.941, 3.118, 8.18], [0.045, 8.622, 9.376], [7.493, 8.746, 9.231], [2.395, 0.167, 6.007], [1.564, 6.578, 12.199], [7.246, 10.344, 12.653], [8.362, 2.306, 6.699], [0.685, 9.815, 10.25], [4.749, 7.971, 5.29], [0.517, 7.113, 5.829], [4.431, 6.442, 5.675], [8.987, 8.313, 9.737], [0.293, 8.938, 7.827], [9.786, 3.374, 10.48], [5.069, 9.499, 5.749], [3.949, 6.101, 18.589], [8.978, 0.694, 18.334], [6.82, 2.521, 16.57], [3.748, 9.061, 22.011], [4.865, 7.313, 22.3], [6.23, 0.31, 23.772], [3.276, 8.381, 16.976], [3.746, 5.566, 22.011], [4.863, 0.312, 22.297], [9.859, 5.312, 18.119], [10.432, 0.279, 19.994], [7.529, 9.055, 23.401], [3.748, 2.064, 22.009], [0.206, 1.942, 17.892], [8.998, 5.559, 22.012], [6.274, 2.056, 21.814], [8.673, 0.306, 23.822], [2.066, 4.053, 19.296], [5.704, 8.061, 15.835], [2.28, 9.06, 23.404], [4.185, 4.821, 17.028], [3.424, 3.814, 23.824], [3.318, 0.456, 16.316], [8.086, 0.902, 16.465], [8.673, 3.804, 23.821], [4.863, 3.814, 22.297], [8.678, 7.308, 23.828], [7.525, 2.055, 23.398], [4.071, 10.303, 18.231], [1.775, 6.42, 15.284], [4.955, 0.283, 20.103], [2.277, 2.062, 23.4], [5.611, 5.64, 19.725], [0.981, 3.812, 23.773], [9.0, 9.055, 22.011], [0.969, 8.945, 19.587], [5.384, 1.549, 17.865], [10.117, 7.307, 22.303], [10.113, 3.807, 22.298], [1.028, 9.051, 21.82], [7.528, 5.556, 23.401], [2.563, 1.231, 18.668], [6.77, 8.699, 19.61], [3.429, 7.314, 23.83], [1.127, 2.38, 19.715], [7.812, 8.96, 15.496], [7.835, 2.441, 18.534], [7.317, 6.616, 19.254], [6.276, 9.054, 21.816], [6.236, 7.308, 23.774], [6.206, 1.874, 19.683], [5.222, 3.68, 20.22], [6.231, 3.81, 23.772], [2.277, 5.562, 23.403], [2.944, 8.935, 19.368], [1.024, 2.056, 21.816], [3.884, 8.845, 14.311], [8.022, 5.288, 17.604], [6.275, 5.557, 21.815], [10.396, 7.361, 20.226], [1.026, 5.556, 21.818], [0.999, 1.426, 15.157], [8.015, 3.998, 16.163], [3.424, 0.313, 23.822], [8.997, 2.055, 22.008], [5.187, 7.521, 20.286], [0.986, 7.307, 23.779], [0.982, 0.312, 23.773], [1.539, 7.117, 18.306], [0.679, 5.516, 19.508], [2.628, 3.396, 16.66], [10.114, 0.306, 22.298], [3.118, 7.514, 18.406], [9.751, 6.028, 11.274], [9.354, 0.796, 11.286], [6.676, 1.924, 14.498], [7.551, 0.189, 19.723], [4.644, 2.84, 13.938], [2.181, 5.579, 13.735], [0.372, 4.401, 13.263], [4.148, 10.361, 14.859], [8.555, 9.04, 18.097], [10.218, 3.754, 20.239], [4.71, 6.306, 15.984], [3.822, 6.346, 13.354], [10.035, 7.612, 16.342], [7.471, 6.976, 16.669], [9.529, 4.369, 12.06], [9.376, 0.217, 14.197], [3.027, 3.849, 13.884], [5.688, 10.133, 15.321], [7.455, 0.17, 14.558], [5.102, 3.445, 15.681], [1.928, 1.723, 16.797], [1.403, 8.257, 16.392], [4.042, 1.164, 13.864], [1.032, 0.398, 12.687]]}, "structure_after_r2SCAN": {"cell_angstrom": [10.5, 10.5, 29.0], "elements": "Si O O Si O O Si O O O O O O O O O O O Si Si O Si O O O O Si Si O O Si O O Si Si O Si O Si Si O O O O Si Si O O O O O O O Si Si O O O Si Si Si O O Si O O O Si O O O Si O Hf Hf O Hf O O O Hf O O Hf O O O O O O Hf Hf Hf O O O O Hf O Hf Hf O O Hf Hf O O Hf O Hf Hf O Hf O Hf O Hf O O O O O Hf O O Hf O O O Hf O O O O O O O O O O O Hf O Hf Be O O O O Nb Nb O Be O O O O O O Nb O O O Nb O Nb Nb O O", "tags": "1101100101110010011011110110010001000101000001111001001000110110100010101112221221122122211212112222111212211222211211112211221211212112212211121111111111111111111111111", "positions_angstrom": [[4.684, 7.655, 13.221], [3.696, 6.835, 9.601], [6.627, 9.704, 5.313], [0.602, 0.043, 14.112], [7.878, 3.981, 12.742], [6.718, 4.893, 7.507], [4.509, 2.993, 8.22], [5.904, 2.866, 8.977], [7.6, 8.615, 7.605], [1.218, 9.162, 14.732], [5.395, 3.425, 12.181], [7.336, 10.211, 9.863], [5.556, 5.339, 5.17], [1.045, 4.351, 5.83], [4.129, 9.554, 9.655], [8.348, 3.036, 8.17], [1.243, 9.675, 5.444], [7.242, 4.472, 10.28], [0.901, 6.113, 10.846], [0.204, 8.68, 6.22], [4.592, 8.17, 11.705], [7.855, 0.484, 11.2], [5.848, 8.796, 17.831], [0.881, 7.207, 9.703], [4.457, 6.346, 7.289], [7.26, 1.972, 11.121], [4.661, 8.068, 10.121], [7.862, 9.688, 6.39], [9.864, 2.401, 6.133], [1.432, 4.647, 10.292], [4.021, 10.445, 8.33], [7.293, 3.114, 5.722], [2.915, 6.08, 5.196], [0.81, 3.198, 9.791], [3.371, 5.82, 8.352], [4.822, 3.277, 6.64], [7.117, 3.914, 8.75], [6.149, 4.351, 17.802], [1.555, 5.878, 6.086], [6.86, 3.454, 11.551], [3.652, 4.265, 8.769], [3.831, 10.454, 5.209], [1.917, 5.953, 7.667], [3.85, 1.557, 8.419], [6.113, 4.17, 6.168], [0.562, 0.512, 11.128], [6.22, 7.842, 9.664], [0.953, 9.429, 17.472], [6.173, 7.473, 13.809], [1.891, 1.73, 6.062], [5.171, 9.845, 7.348], [1.332, 1.804, 10.445], [8.015, 0.734, 6.878], [0.844, 2.901, 6.567], [8.766, 8.009, 16.539], [9.223, 9.119, 5.712], [2.683, 10.059, 7.494], [0.941, 3.118, 8.18], [0.07, 8.556, 9.369], [7.513, 8.723, 9.227], [2.395, 0.167, 6.007], [1.68, 6.49, 12.179], [7.346, 10.264, 12.556], [8.362, 2.306, 6.699], [0.798, 9.72, 10.205], [4.749, 7.971, 5.29], [0.517, 7.113, 5.829], [4.431, 6.442, 5.675], [9.006, 8.276, 9.73], [0.293, 8.938, 7.827], [9.84, 3.31, 10.523], [5.069, 9.499, 5.749], [4.065, 5.904, 18.47], [9.108, 0.492, 18.223], [6.929, 2.355, 16.48], [3.906, 8.838, 21.897], [5.024, 7.09, 22.186], [6.389, 0.087, 23.658], [3.426, 8.172, 16.882], [3.905, 5.343, 21.897], [5.021, 0.088, 22.183], [9.99, 5.108, 18.004], [10.568, 0.061, 19.88], [7.687, 8.832, 23.286], [3.906, 1.84, 21.895], [0.348, 1.736, 17.792], [9.157, 5.336, 21.897], [6.433, 1.832, 21.699], [8.831, 0.082, 23.708], [2.206, 3.843, 19.202], [5.855, 7.876, 15.747], [2.438, 8.837, 23.29], [4.308, 4.65, 16.895], [3.582, 3.59, 23.709], [3.448, 0.261, 16.219], [8.202, 0.729, 16.353], [8.831, 3.581, 23.707], [5.021, 3.591, 22.183], [8.836, 7.084, 23.714], [7.684, 1.832, 23.284], [4.204, 10.113, 18.131], [1.984, 6.218, 15.227], [5.12, 0.038, 19.986], [2.436, 1.839, 23.285], [5.729, 5.427, 19.607], [1.14, 3.589, 23.659], [9.158, 8.832, 21.897], [1.098, 8.732, 19.48], [5.516, 1.355, 17.771], [10.275, 7.084, 22.189], [10.271, 3.584, 22.184], [1.187, 8.827, 21.706], [7.686, 5.333, 23.286], [2.703, 1.035, 18.564], [6.884, 8.498, 19.502], [3.588, 7.091, 23.716], [1.276, 2.171, 19.623], [7.994, 8.785, 15.348], [7.966, 2.249, 18.433], [7.43, 6.421, 19.119], [6.434, 8.83, 21.702], [6.394, 7.084, 23.66], [6.355, 1.663, 19.58], [5.377, 3.465, 20.104], [6.39, 3.587, 23.658], [2.436, 5.339, 23.289], [3.066, 8.738, 19.259], [1.183, 1.832, 21.701], [3.989, 8.65, 14.298], [8.154, 5.109, 17.492], [6.434, 5.334, 21.701], [10.535, 7.14, 20.11], [1.184, 5.333, 21.704], [1.137, 1.245, 15.065], [8.122, 3.825, 16.048], [3.582, 0.09, 23.708], [9.156, 1.831, 21.894], [5.317, 7.316, 20.164], [1.144, 7.083, 23.664], [1.14, 0.089, 23.659], [1.667, 6.931, 18.181], [0.815, 5.301, 19.393], [2.733, 3.219, 16.56], [10.272, 0.083, 22.184], [3.239, 7.32, 18.297], [9.82, 5.95, 11.335], [9.46, 0.683, 11.186], [6.777, 1.767, 14.396], [7.694, -0.026, 19.6], [4.769, 2.633, 13.853], [2.337, 5.403, 13.658], [0.509, 4.277, 13.253], [4.276, 10.179, 14.807], [8.722, 8.854, 17.944], [10.359, 3.538, 20.12], [4.89, 6.113, 15.859], [3.974, 6.172, 13.226], [10.202, 7.407, 16.204], [7.639, 6.793, 16.528], [9.609, 4.292, 12.118], [9.5, 0.101, 14.082], [3.166, 3.673, 13.799], [5.834, 9.955, 15.231], [7.589, 0.016, 14.475], [5.2, 3.24, 15.597], [2.048, 1.547, 16.701], [1.56, 8.084, 16.275], [4.177, 0.958, 13.771], [1.159, 0.281, 12.601]]}, "run_times": ["melt and quench of 2 cells with the learned potential PET-MAD, 64 runs (169 atoms): 3,645 to 6,798 s each on 4 vCPUs (AMD EPYC).", "r²SCAN relaxation, 128 runs (169 atoms): 113 to 1,267 s each on 16 vCPUs (AMD EPYC, Intel Xeon).", "HSE06 single point, 4 runs (169 atoms): 490 to 841 s each on 16 vCPUs (AMD EPYC, Intel Xeon)."]}